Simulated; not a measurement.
{"film": "amorphous Ta₂O₅", "gas": "Ar", "method": "Plane-wave PAW DFT in VASP 6.6.1, at Γ, in fixed periodic cells with one neutral molecule or atom of the gas. The learned potential PET-MAD-S 1.6, with D3, proposed the sites and paths, and chose the optimiser's steps. Any structure here was then relaxed on r²SCAN+rVV10's own forces, with a cutoff of 400 eV and VASP's standard PAW datasets for most non-metals. Those settings also gave the vibrations, and leave multiple bonds such as N₂'s about 1% too long. Energies are single points at those structures, with more accurate datasets and a cutoff of 600 eV, in r²SCAN+rVV10, rev-vdW-DF2, PBE0-D3(BJ) and r²SCAN. The last lacks long-range dispersion, and any of them may prefer another site or path than the first's. Spin is assumed to be absent. Energies have no zero-point or thermal term, unless they say so.", "cells": "The film is modelled by 6 periodic cells, with no surface, which were chosen from 8 for a low energy and a wide gap. First the learned potential PET-MAD-S 1.6 quenched them from the melt at a median of about 70 K/ps, with springs to keep hot anions from pairing. r²SCAN, in an earlier build of our DFT code, then aged each by keeping whichever of over 100 local disturbances lowered it, and r²SCAN+rVV10 relaxed it to zero stress. This case tried 5 of them, with their atoms relaxed again in VASP.", "check_against_measurements": "This case has no verdict of its own. r²SCAN+rVV10's medians, with zero-point energy, were compared with measurements by marks that were set beforehand. Plain, melt-quenched amorphous SiO₂ passes, against silica glass. For He, Ne, H₂, O₂, Ar and N₂ the barriers to diffusion are off by 0.11 eV (14%) on average, and the permeabilities, at 200 to 1,000 °C, by a factor of 5. With Kr too, the permeabilities' activation energies are off by 0.16 eV (19%). Ar's barriers are too high, and O₂'s and N₂'s too low. SiO₂ of ordinary density that was built by bond switching is too open: its permeabilities are about 30 times too high, and their activation energies just miss their mark of 25%. A looser set of four barriers to diffusion, whose real films may differ from these cells, is off by 44%, and misses its mark of 35%. He's in amorphous ZrSiO₄ is within 1%, and water's is too low by under 10% in SiO₂ and by about a quarter in porous SiCOH, but H₂'s in hydrogenated carbon is six times too high. Against membranes that probably have pores or defects, with no mark, the activation energies of He and H₂ in SiC:H are six to eight times too high, and in the most methylated SiCOH, He's is about 20% too high and CO₂'s a third of the measured one. So a deposited film may pass a gas far more easily than these cells do.", "known_errors": "These are of the barrier to permeation in r²SCAN+rVV10, with percentages of the values' mean size. A case's cells scatter by 0.42 eV (37%) on average, as a standard deviation, so a median of five is itself rough. In cells of 22 films, nearly all of light elements, eight k-points or single points in a second code (our DFT code) each moved it by under 0.01 eV (under 1%) on average. Relaxing at the final settings moved it by 0.02 eV (1%), mostly through one cell that fell by a fifth. In the learned potential, eight copies of the cell with one molecule lowered it by 0.04 eV (3%) on average, and by up to 0.12 eV, in the 20 that converged. A harder search from another seed gave the same value, to 0.03 eV, in 24 of 28 cells, a lower one in two, a higher one in one, and no path in one. ", "film_alone": {"atoms_in_a_cell": {"O": 75, "Ta": 30}, "density_g_per_cm3": 7.72, "median_gap_at_Γ_eV": {"r²SCAN+rVV10": 3.7, "rev-vdW-DF2": 3.28, "PBE0-D3(BJ)": 5.52, "r²SCAN": 3.71}}, "definitions": "A cell's path is the lowest that was found on which the gas can go on without end, in any one direction, through the periodic film. A window is a narrow place between two voids, and a top is a maximum of the energy along a path. The barrier to permeation is the highest top's energy minus the free gas's, and is negative where the whole path lies below that. The barrier to diffusion is that top's energy minus the cell's lowest site's, for a gas that has come to equilibrium among the sites. The gas has to stay whole, with no new covalent bond, though it may bind to a metal's ion, and H₂O, NH₃, HF and H₂ to any cation. Nothing here includes pinholes, cracks, grain boundaries, pores wider than a cell or transport after a reaction, any of which can carry far more in a real film. The potential searched the windows, dropping any hop in which the gas reacts, and it alone shows that a path joins up. DFT converged those of its tops that could be the highest, and their rivals, and then relaxed to both sides of the highest. A ring is a loop of the film's bonds at that top. The gas is followed in straight lines from the top to the minima on both sides, and may cross the smallest ring well before or after the top, which counts only if that ring is still whole. A larger ring is also named if one was found around the gas at the top. A top's lowest vibration is taken for the one along the path, and is left out. The gas's vibrations are harmonic, with the film held. One whose force constant is negative or under 0.05 eV/Å² is listed as soft, and is raised to that wherever it's used. The film's strain energy is that of its atoms as they stand, with the gas taken away, minus the relaxed film's. Two of the film's atoms count as bonded up to 0.33 Å beyond their covalent radii's sum, but not a metal to a metal, Si or Ge, nor two cations that only share an edge. A bond is listed as broken or made only if their distance also changes by more than 0.5 Å.", "cells_with_a_value": 5, "doubts": ["Some of these results are doubtful; see the notes after them."], "median_barrier_to_permeation_eV": {"r²SCAN+rVV10": 3.25, "rev-vdW-DF2": 3.38, "PBE0-D3(BJ)": 3.33, "r²SCAN": 3.56}, "methods_with_dispersion_agree_on_that": {"on_the_sign": true, "spread_eV": 0.13, "as_a_percent_of_r²SCAN+rVV10's": 4}, "median_barrier_to_diffusion_eV": {"r²SCAN+rVV10": 3.08, "rev-vdW-DF2": 2.93, "PBE0-D3(BJ)": 3.02, "r²SCAN": 3.07}, "r²SCAN+rVV10's_medians_with_the_gas's_zero-point_energy_eV": {"permeation": 3.28, "diffusion": 3.09}, "rough_permeability": {"about": "By transition-state theory at each cell's highest top alone: (kT/h) × (q_top/q_gas) × exp(−E/kT) × L²/(3V) ÷ RT. E is the barrier to permeation with no zero-point energy, L the path's repeat and V the cell's volume. q_top is the partition function of the gas's vibrations there, less the lowest, and q_gas the free ideal gas's in a unit volume, both from the bottoms of their wells. Every method takes r²SCAN+rVV10's vibrations. For a dilute gas, the flux through a film is this times the difference in pressure, divided by the thickness. It leaves out other paths and tops, tunnelling, the film's own motion and any change in the film on heating. It's therefore uncertain by a power of ten at best, and by many where the barrier is high, the film is cold or the cells differ.", "median_log10_of_mol_per_m_s_Pa": {"25 °C": {"r²SCAN+rVV10": -69.7, "rev-vdW-DF2": -72.0, "PBE0-D3(BJ)": -71.1, "r²SCAN": -75.0}, "200 °C": {"r²SCAN+rVV10": -49.2, "rev-vdW-DF2": -50.7, "PBE0-D3(BJ)": -50.1, "r²SCAN": -52.6}, "400 °C": {"r²SCAN+rVV10": -38.9, "rev-vdW-DF2": -39.9, "PBE0-D3(BJ)": -39.5, "r²SCAN": -41.2}}, "r²SCAN+rVV10's_in_each_cell": {"25 °C": [-69.7, -78.3, -64.3, -39.8, -74.7], "200 °C": [-49.2, -54.5, -45.9, -30.4, -52.4], "400 °C": [-38.9, -42.4, -36.6, -25.6, -41.2]}}, "by_cell": {"cell 1": {"search": "The potential tried 72 windows and relaxed 27 hops among 24 sites, in 19,013 force calls. The path repeats after 11.4 Å. DFT was run at 4 of its 4 tops, and at 6 of rival paths.", "highest_top": {"energy_above_the_free_gas_eV": {"r²SCAN+rVV10": 3.25, "rev-vdW-DF2": 3.38, "PBE0-D3(BJ)": 3.33, "r²SCAN": 3.56}, "r²SCAN+rVV10": {"it_is": "a converged saddle", "zero-point_energy_above_the_free_gas's_eV": 0.03, "gas's_wavenumbers_per_cm": [260, 280], "nearest_contacts_Å": "Ar···O 2.47, Ar···O 2.48, Ar···O 2.64, Ar···O 2.74, Ar···O 2.76, Ar···O 2.76", "gas's_Bader_charge": -0.03, "from_its_centre_to_the_untouched_film's_nearest_atom_Å": 1.99, "film's_largest_move_Å": "O 0.61", "film's_strain_energy_eV": 1.62, "film's_bonds_changed": {"broken": {"Ta–O": 2}, "made": {"Ta–O": 1}}, "film's_atoms_within_4_Å_of_that_centre": "O 0.62 -1.75 1.64; O 0.97 2.19 -0.64; O -2.25 0.58 -1.25; O 2.48 0.41 1.09; O -2.10 -0.98 1.49; O 0.66 -1.23 -2.38; O -1.46 -2.36 -0.72; Ta -2.78 -0.86 -0.27; Ta -1.19 2.38 -1.38; Ta 1.90 2.24 0.87; Ta 0.33 -2.75 -1.34; O 0.68 2.16 2.31; O -1.79 2.68 0.34; O -0.32 1.46 -2.90; Ta 2.35 -1.11 2.25; O 2.03 -2.78 -0.63; Ta -1.10 -2.37 2.36; Ta 0.97 0.32 -3.50; O 2.68 0.86 -2.74; O 1.28 -0.13 3.76"}}, "barrier_to_diffusion_eV": {"r²SCAN+rVV10": 3.08, "rev-vdW-DF2": 3.09, "PBE0-D3(BJ)": 3.02, "r²SCAN": 3.07}, "the_step_across_that_top_in_r²SCAN+rVV10": {"gas's_move_Å": 2.9, "film's_largest_move_Å": 1.3, "smallest_ring_found_that_the_gas_passes_through": "Ta₅O₅", "top_above_the_minima_on_its_two_sides,_at_the_relaxations'_settings_eV": [2.21, 0.43]}}, "cell 2": {"search": "The potential tried 72 windows and relaxed 68 hops among 47 sites, in 38,330 force calls. The path repeats after 15.8 Å. DFT was run at 6 of its 9 tops, and at 5 of rival paths.", "highest_top": {"energy_above_the_free_gas_eV": {"r²SCAN+rVV10": 3.78, "rev-vdW-DF2": 3.72, "PBE0-D3(BJ)": 4.02, "r²SCAN": 4.14}, "r²SCAN+rVV10": {"it_is": "a converged saddle", "zero-point_energy_above_the_free_gas's_eV": 0.03, "gas's_wavenumbers_per_cm": [200, 260], "nearest_contacts_Å": "Ar···O 2.64, Ar···O 2.65, Ar···Ta 2.66, Ar···O 2.69, Ar···O 2.81, Ar···O 2.87", "gas's_Bader_charge": 0.0, "from_its_centre_to_the_untouched_film's_nearest_atom_Å": 1.24, "film's_largest_move_Å": "O 1.62", "film's_strain_energy_eV": 3.08, "film's_bonds_changed": {"broken": {"Ta–O": 3}, "made": {"Ta–O": 3}}, "film's_atoms_within_4_Å_of_that_centre": "O -2.39 0.36 1.08; O 1.46 1.14 -1.90; Ta -0.08 2.45 -1.01; O -0.26 -1.49 2.22; O 1.82 -2.00 -0.78; O 2.25 0.30 1.76; O -1.58 -2.40 -0.49; Ta -1.41 0.01 2.55; O 1.56 2.68 0.01; O -1.23 1.72 -2.34; Ta 0.02 -2.84 -1.47; O -1.32 2.95 0.33; O 0.72 -1.54 -2.78; Ta 2.52 -0.61 -2.12; O 0.29 1.33 3.07; O 3.35 0.30 -0.54; O -3.24 0.39 -1.59; O 0.57 -3.71 0.38"}}, "barrier_to_diffusion_eV": {"r²SCAN+rVV10": 3.14, "rev-vdW-DF2": 2.93, "PBE0-D3(BJ)": 3.31, "r²SCAN": 3.16}, "the_step_across_that_top_in_r²SCAN+rVV10": {"gas's_move_Å": 0.8, "film's_largest_move_Å": 1.6, "top_above_the_minima_on_its_two_sides,_at_the_relaxations'_settings_eV": [1.36, 0.77]}}, "cell 3": {"search": "The potential tried 72 windows and relaxed 31 hops among 28 sites, in 18,433 force calls. The path repeats after 11.6 Å. DFT was run at 3 of its 7 tops, and at 2 of rival paths.", "highest_top": {"energy_above_the_free_gas_eV": {"r²SCAN+rVV10": 2.93, "rev-vdW-DF2": 2.95, "PBE0-D3(BJ)": 3.21, "r²SCAN": 3.27}, "r²SCAN+rVV10": {"it_is": "a converged saddle", "zero-point_energy_above_the_free_gas's_eV": 0.04, "gas's_wavenumbers_per_cm": [270, 320], "nearest_contacts_Å": "Ar···O 2.55, Ar···Ta 2.57, Ar···O 2.59, Ar···O 2.60, Ar···Ta 2.64, Ar···O 2.68", "gas's_Bader_charge": -0.01, "from_its_centre_to_the_untouched_film's_nearest_atom_Å": 0.56, "film's_largest_move_Å": "O 2.32", "film's_strain_energy_eV": 1.51, "part_of_that_which_stays_once_the_film_is_relaxed_without_the_gas_eV": 0.52, "film's_bonds_changed": {"broken": {"Ta–O": 1}, "made": {"Ta–O": 2}}, "film's_atoms_within_4_Å_of_that_centre": "O 0.51 -1.88 -1.64; Ta -1.44 -1.53 -1.48; O 1.48 1.68 1.29; O 2.56 -0.07 -0.50; Ta -0.37 1.72 1.97; O -2.01 1.45 1.03; O -0.21 0.05 2.74; O -2.37 0.12 -1.61; O -2.59 -1.33 0.26; O 0.36 1.21 -2.92; Ta 2.31 -1.46 -1.66; Ta 2.87 1.87 0.00; O -1.15 -3.22 -0.41; Ta -3.49 0.53 0.08; O -1.26 -2.57 2.31; O -0.92 -0.99 -3.45; O 1.77 -2.03 2.61; O 0.01 3.47 -1.71; Ta 0.02 -1.84 3.48"}}, "barrier_to_diffusion_eV": {"r²SCAN+rVV10": 2.69, "rev-vdW-DF2": 2.56, "PBE0-D3(BJ)": 2.85, "r²SCAN": 2.73}, "the_step_across_that_top_in_r²SCAN+rVV10": {"gas's_move_Å": 2.7, "film's_largest_move_Å": 1.0, "smallest_ring_found_that_the_gas_passes_through": "Ta₅O₅", "top_above_the_minima_on_its_two_sides,_at_the_relaxations'_settings_eV": [0.85, 0.37]}}, "cell 4": {"search": "The potential tried 71 windows and relaxed 12 hops among 21 sites, in 8,490 force calls. The path repeats after 11.6 Å. DFT was run at 1 of its 4 tops, and at 0 of rival paths.", "highest_top": {"energy_above_the_free_gas_eV": {"r²SCAN+rVV10": 1.49, "rev-vdW-DF2": 1.62, "PBE0-D3(BJ)": 1.67, "r²SCAN": 1.8}, "r²SCAN+rVV10": {"it_is": "a converged saddle", "zero-point_energy_above_the_free_gas's_eV": 0.03, "gas's_wavenumbers_per_cm": [230, 240], "nearest_contacts_Å": "Ar···O 2.65, Ar···O 2.70, Ar···O 2.75, Ar···O 2.81, Ar···O 2.81, Ar···O 2.83", "gas's_Bader_charge": -0.03, "from_its_centre_to_the_untouched_film's_nearest_atom_Å": 1.9, "film's_largest_move_Å": "O 0.81", "film's_strain_energy_eV": 0.62, "film's_bonds_changed": "none", "film's_atoms_within_4_Å_of_that_centre": "O 0.27 -2.15 1.52; O 1.38 2.29 -0.39; O 2.00 0.55 1.80; O -0.34 1.08 -2.57; O -2.21 -1.49 -0.90; O -2.55 0.98 -0.71; Ta -1.78 -0.23 -2.33; Ta -2.88 -0.51 0.72; O -2.15 0.31 2.25; O 2.72 0.62 -1.42; Ta 1.40 -1.25 2.61; Ta 1.39 1.76 -2.32; Ta 2.85 1.52 0.51; O -0.13 -3.23 -1.19; Ta -1.19 -3.28 0.38; O -2.38 -2.19 1.45; O -0.80 -1.61 -3.08; O 0.40 0.01 3.77; O -1.10 3.40 -1.40"}}, "barrier_to_diffusion_eV": {"r²SCAN+rVV10": 1.52, "rev-vdW-DF2": 1.5, "PBE0-D3(BJ)": 1.63, "r²SCAN": 1.56}, "the_step_across_that_top_in_r²SCAN+rVV10": {"gas's_move_Å": 5.6, "film's_largest_move_Å": 0.2, "smallest_ring_found_that_the_gas_passes_through": "Ta₅O₅", "top_above_the_minima_on_its_two_sides,_at_the_relaxations'_settings_eV": [1.51, 1.04]}}, "cell 5": {"search": "The potential tried 72 windows and relaxed 27 hops among 31 sites, in 20,659 force calls. The path repeats after 11.2 Å. DFT was run at 1 of its 5 tops, and at 1 of rival paths.", "highest_top": {"energy_above_the_free_gas_eV": {"r²SCAN+rVV10": 3.54, "rev-vdW-DF2": 3.52, "PBE0-D3(BJ)": 3.83, "r²SCAN": 3.88}, "r²SCAN+rVV10": {"it_is": "a converged saddle", "zero-point_energy_above_the_free_gas's_eV": 0.04, "gas's_wavenumbers_per_cm": [290, 320], "nearest_contacts_Å": "Ar···O 2.48, Ar···O 2.49, Ar···Ta 2.51, Ar···O 2.59, Ar···O 2.62, Ar···O 2.65", "gas's_Bader_charge": 0.01, "from_its_centre_to_the_untouched_film's_nearest_atom_Å": 1.35, "film's_largest_move_Å": "O 1.28", "film's_strain_energy_eV": 1.91, "film's_bonds_changed": {"broken": {"Ta–O": 3}, "made": {"Ta–O": 2}}, "film's_atoms_within_4_Å_of_that_centre": "O 1.18 0.39 2.15; O -1.59 1.79 0.70; Ta 1.76 -1.31 -1.23; O -1.99 0.38 -1.61; O 0.67 -0.28 -2.51; O 0.06 -2.48 -0.93; O 2.13 -1.67 0.66; O -2.61 -0.78 0.93; Ta -0.20 1.60 2.40; Ta -0.79 0.88 -2.97; O 2.95 0.13 -1.28; Ta -3.20 0.70 -0.11; O 0.64 2.97 1.41; O -1.58 0.40 3.02; Ta 1.86 -1.40 2.55; O -0.06 2.54 -2.36; O 0.32 -2.57 2.63"}}, "barrier_to_diffusion_eV": {"r²SCAN+rVV10": 3.88, "rev-vdW-DF2": 3.79, "PBE0-D3(BJ)": 4.12, "r²SCAN": 3.94}, "the_step_across_that_top_in_r²SCAN+rVV10": {"gas's_move_Å": 6.9, "film's_largest_move_Å": 0.9, "smallest_ring_found_that_the_gas_passes_through": "Ta₅O₅", "top_above_the_minima_on_its_two_sides,_at_the_relaxations'_settings_eV": [2.5, 3.03]}}}, "notes_on_the_results": {"doubts": ["In cell 2, r²SCAN+rVV10 confirmed no saddle at 1 of the path's tops, and slid well aside and below the proposal there, so the value may be too low."]}, "run_times": ["r²SCAN+rVV10 relaxation and vibrations of the free gas, in VASP (1 atoms): 98 s on 16 vCPUs (Intel Xeon).", "single points in r²SCAN+rVV10, then rev-vdW-DF2, then r²SCAN, then PBE0-D3(BJ), in VASP, 16 runs (1 to 106 atoms): 177 to 5,614 s each on 16 vCPUs (AMD EPYC, Intel Xeon).", "r²SCAN+rVV10 relaxation of the film alone, in VASP, 10 runs (105 atoms): 457 to 7,002 s each on 16 vCPUs (AMD EPYC, Intel Xeon).", "the search for sites and paths with the learned potential PET-MAD-S 1.6, 5 runs (106 atoms): 1,320 to 9,387 s each on 16 vCPUs (AMD EPYC).", "r²SCAN+rVV10 relaxation of the gas at a site, in VASP, 11 runs (106 atoms): 272 to 595 s each on 16 vCPUs (AMD EPYC, Intel Xeon).", "r²SCAN+rVV10 search for the saddle at a top, in VASP, 29 runs (106 atoms): 589 to 6,451 s each on 16 vCPUs (AMD EPYC, Intel Xeon).", "r²SCAN+rVV10 relaxations from both sides of the highest top, in VASP, 5 runs (106 atoms): 1,996 to 4,314 s each on 16 vCPUs (AMD EPYC, Intel Xeon).", "single points in r²SCAN+rVV10, in VASP, 10 runs (105 atoms): 368 to 734 s each on 16 vCPUs (AMD EPYC, Intel Xeon).", "r²SCAN+rVV10 vibrations of the gas in the held film, in VASP, 10 runs (106 atoms): 607 to 1,056 s each on 16 vCPUs (AMD EPYC, Intel Xeon)."]}